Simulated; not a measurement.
{"material": "amorphous SiO₂/largely crystalline HfO₂ with an oxide layer of 75% Dy and 25% Ge", "family": "dipole layers between amorphous silica and largely crystalline hafnia", "design": {"dopant": "Ge", "codopant": "Dy", "share": 75}, "added_cations_1e14_per_cm2": {"Dy": 5.44, "Ge": 1.81}, "method": "Learned potentials made this structure. NEP89 quenched the two films, and PET-MAD relaxed them, and then, with every mass set to 25 u, melted the middle of the stack at 5000 K, held it at 3200 K for 4.5 ps, cooled it to 1400 K in 9 ps and then to 100 K, and relaxed it. r²SCAN in our DFT code at 500 eV (PAW, Γ point, dipole correction) then relaxed it for up to 12 steps, towards 0.12 eV/Å. Atoms tagged 0 stayed where the potentials put them, and those tagged 2 moved as one body. The undoped stacks' and crystalline oxides' values were calculated beforehand in our DFT code, with the same PAW files. A threshold shift is the vacuum step of a blank, which is the same stack with a layer of HfO₂, less this stack's. The learned potential is poor for open 4f shells, so it melted Y in place of Dy, and only the DFT relaxation tells the two apart. There Dy is trivalent, with its 4f electrons held in the core, so their levels are left out of the gap.", "check_against_measurements": "This method missed its check: for six elements, differences between mean shifts were 0.32 V off, where 0.25 was allowed and predicting no change gives 0.44. That supports a large change's direction, and not its size. The other quantities are unchecked. Measured with Dy alone, in other stacks: about −0.25 V from a 1 nm cap, of which an unknown share reached the interface (Van Elshocht et al., Journal of Vacuum Science and Technology B 27, 209, 2009). No measured shift was compared for Ge.", "limits": "There is no silicon channel, gate metal or fixed charge, and the layer was put at the interface by hand. The potentials have no explicit long-range electrostatics. PET-MAD's energies favour large dipoles more than r²SCAN's do, so it probably exaggerates differences between layers. The slab's free faces can set its gap. The melt's height is fixed by an assumed volume for each oxide, which the added thickness mostly repeats.", "note": "This is one small glass. Its step scatters from glass to glass by 0.6 to 1.2 V, depending on the layer, so only the mean of many is a prediction. A state's shares are as our DFT code divides it among the atoms, and another division would give other shares.", "caution": "Some of these results are doubtful; see the notes after them.", "zero_of_the_shifts": "The blank only adds HfO₂ to HfO₂, which should shift nothing, yet its vacuum step lies 0.26 ± 0.05 V from that of the stack with no layer, for an unknown cause. So the zero of these shifts is unsure by about that much, and those from the blank were mostly more negative than the measured ones.", "threshold_shift_of_all_cells_V": {"mean": -0.312, "standard_error": 0.073, "cells": 125, "mean_from_the_stack_with_no_layer": -0.043}, "r2SCAN": {"vacuum_step_hafnia_less_silica_eV": -1.545, "slab_gap_eV": 4.011, "highest_filled_state_shares": {"O": 0.96, "Si": 0.0, "Hf": 0.04, "Dy": 0.0, "Ge": 0.0}, "lowest_empty_state_shares": {"O": 0.38, "Si": 0.0, "Hf": 0.61, "Dy": 0.0, "Ge": 0.0}, "threshold_shift_V": 0.176, "largest_force_left_eV_per_angstrom": 0.059, "dopants": {"Dy": {"effective_coordination_number": 5.1, "oxygen_bond_angstrom": 2.274, "share_of_its_oxygens_on_Si": 0.44, "share_of_its_oxygens_on_Hf": 0.6}, "Ge": {"effective_coordination_number": 3.93, "oxygen_bond_angstrom": 1.759, "share_of_its_oxygens_on_Si": 0.38, "share_of_its_oxygens_on_Hf": 0.62}}, "Si_O_Si_bridges": 42, "oxygens_on_one_Si": 13, "O_O_bonds": 0}, "structure_from_the_learned_potentials": {"cell_angstrom": [10.5, 10.5, 29.0], "elements": "O O Si O O O O Si Si O O Si O O O Si O O Si Si Si O O Si O O O Si O O Si Si O O O O O Si Si O O O Si Si O O Si O O Si O O O O O O O O O Si O Si Si O O O O Si Si O O Si Hf O O O Hf Hf O O O Hf O Hf O Hf Hf O O Hf Hf O O O O Hf O O O O Hf Hf O Hf Hf O O O O O O O O O Hf Hf Hf Hf O O O O O Hf O O Hf O O O O Hf O O O Hf Hf O O O Hf O O O O O O O Dy O O Ge Dy Dy O Dy O O Ge O O Dy Dy O O", "tags": "100010111010110001101101111100110011101101010001000101011110010100001000112212121111212222222122211212122112112211121222122111111112122211221221111111111111111111111", "positions_angstrom": [[6.804, 3.169, 10.486], [0.514, 7.755, 7.947], [7.578, 5.099, 5.985], [5.448, 2.96, 7.339], [9.52, 2.909, 10.062], [6.96, 9.418, 5.768], [7.964, 7.432, 11.229], [8.28, 3.334, 11.026], [2.619, 0.563, 9.382], [1.35, 4.02, 5.401], [10.208, 0.647, 11.234], [0.034, 3.964, 6.385], [1.312, 1.542, 9.414], [4.714, 3.316, 14.992], [3.249, 5.728, 5.631], [6.077, 6.374, 8.239], [7.47, 6.648, 5.411], [9.775, 6.256, 9.661], [10.26, 1.473, 9.816], [3.808, 7.034, 6.395], [5.228, 2.803, 11.023], [8.425, 2.231, 12.326], [5.039, 7.69, 5.566], [1.009, 0.356, 14.379], [1.804, 4.925, 12.482], [7.861, 0.389, 10.491], [5.472, 1.169, 10.497], [6.402, 7.633, 10.795], [6.71, 7.757, 7.672], [0.316, 5.029, 7.577], [6.458, 0.143, 9.735], [3.318, 0.781, 12.316], [4.504, 6.445, 7.769], [2.979, 3.756, 7.472], [1.801, 0.28, 15.838], [2.92, 0.061, 10.906], [8.514, 4.829, 11.54], [4.164, 3.02, 8.296], [9.131, 6.29, 11.138], [10.203, 1.227, 14.76], [4.05, 3.232, 5.148], [1.904, 6.103, 9.499], [5.555, 2.891, 5.733], [8.696, 0.626, 11.821], [9.461, 0.794, 8.579], [3.743, 1.508, 8.705], [9.966, 0.881, 7.05], [6.122, 9.075, 10.088], [0.534, 10.145, 6.737], [2.902, 4.169, 5.881], [2.411, 9.718, 8.476], [6.111, 6.336, 9.82], [6.595, 4.036, 5.221], [8.761, 6.1, 15.912], [0.008, 2.388, 6.773], [8.361, 10.099, 12.968], [4.419, 5.738, 14.207], [5.368, 4.071, 12.295], [10.195, 6.499, 12.366], [0.559, 6.25, 8.588], [9.084, 4.483, 5.82], [5.29, 4.393, 13.874], [1.488, 8.949, 7.391], [4.407, 3.687, 9.802], [8.576, 0.774, 6.24], [6.12, 1.372, 5.558], [6.996, 5.216, 7.52], [7.029, 0.372, 6.494], [0.538, 5.43, 13.301], [2.605, 8.134, 6.505], [6.599, 0.377, 8.118], [6.583, 7.89, 6.048], [2.329, 9.233, 17.177], [2.991, 9.068, 20.135], [6.581, 5.59, 23.844], [1.662, 0.342, 22.038], [10.376, 5.054, 16.462], [2.773, 9.089, 22.32], [0.625, 9.323, 13.927], [9.439, 3.84, 21.839], [7.585, 7.564, 17.952], [9.053, 3.946, 19.475], [7.187, 3.85, 18.589], [3.673, 0.446, 19.533], [4.139, 2.092, 23.808], [9.13, 8.944, 17.872], [0.186, 0.338, 23.425], [4.192, 0.342, 21.844], [9.387, 2.091, 23.799], [2.776, 2.091, 22.328], [8.023, 5.589, 22.316], [9.386, 5.594, 23.795], [6.582, 9.085, 23.844], [6.869, 4.719, 14.44], [1.33, 2.09, 23.852], [5.437, 0.336, 23.429], [4.189, 3.839, 21.844], [7.993, 9.051, 20.144], [0.575, 8.518, 17.748], [6.908, 3.837, 22.037], [5.594, 3.676, 19.624], [5.436, 7.337, 23.422], [8.163, 5.582, 20.288], [5.437, 3.838, 23.43], [8.025, 2.089, 22.321], [5.472, 8.435, 19.425], [2.957, 2.265, 20.123], [1.659, 3.84, 22.038], [4.232, 10.13, 17.596], [3.614, 7.461, 17.725], [9.436, 7.338, 21.832], [6.909, 0.338, 22.034], [9.06, 9.33, 15.988], [0.971, 6.417, 14.629], [2.17, 3.898, 19.092], [0.184, 3.839, 23.427], [3.819, 7.224, 19.735], [2.773, 5.591, 22.322], [1.328, 5.592, 23.846], [9.44, 0.343, 21.837], [7.109, 7.72, 14.204], [4.187, 7.337, 21.838], [6.582, 2.086, 23.848], [7.064, 7.166, 19.8], [9.597, 3.237, 16.586], [4.158, 3.907, 18.264], [7.401, 0.446, 19.522], [5.549, 1.479, 19.505], [9.271, 0.355, 18.484], [2.615, 5.578, 20.103], [9.996, 5.328, 18.347], [0.184, 7.339, 23.419], [6.979, 10.076, 17.754], [1.656, 7.34, 22.027], [4.139, 9.087, 23.794], [8.023, 9.088, 22.314], [7.653, 9.724, 14.745], [5.779, 6.655, 16.322], [6.907, 7.339, 22.027], [1.331, 9.086, 23.844], [5.663, 8.591, 17.355], [9.388, 9.09, 23.789], [4.137, 5.592, 23.799], [8.143, 2.159, 20.23], [7.029, 1.19, 14.946], [1.888, 4.572, 17.091], [10.209, 4.345, 14.173], [5.448, 5.839, 19.804], [8.679, 2.803, 14.592], [2.867, 8.312, 15.334], [3.944, 2.231, 12.004], [1.686, 7.949, 14.052], [0.257, 1.444, 17.374], [4.897, 1.03, 15.216], [2.715, 7.647, 12.692], [3.92, 5.251, 16.406], [1.998, 0.448, 18.378], [4.321, 10.443, 13.336], [7.2, 6.316, 15.257], [5.241, 7.37, 11.87], [5.677, 9.42, 15.439], [4.708, 8.06, 13.812], [3.184, 5.902, 11.194], [0.398, 2.949, 19.066], [1.99, 1.02, 13.27]]}, "structure_after_r2SCAN": {"cell_angstrom": [10.5, 10.5, 29.0], "elements": "O O Si O O O O Si Si O O Si O O O Si O O Si Si Si O O Si O O O Si O O Si Si O O O O O Si Si O O O Si Si O O Si O O Si O O O O O O O O O Si O Si Si O O O O Si Si O O Si Hf O O O Hf Hf O O O Hf O Hf O Hf Hf O O Hf Hf O O O O Hf O O O O Hf Hf O Hf Hf O O O O O O O O O Hf Hf Hf Hf O O O O O Hf O O Hf O O O O Hf O O O Hf Hf O O O Hf O O O O O O O Dy O O Ge Dy Dy O Dy O O Ge O O Dy Dy O O", "tags": "100010111010110001101101111100110011101101010001000101011110010100001000112212121111212222222122211212122112112211121222122111111112122211221221111111111111111111111", "positions_angstrom": [[6.828, 3.161, 10.322], [0.514, 7.755, 7.947], [7.578, 5.099, 5.985], [5.448, 2.96, 7.339], [9.54, 2.97, 10.0], [6.96, 9.418, 5.768], [7.974, 7.472, 11.178], [8.267, 3.373, 10.935], [2.605, 0.576, 9.357], [1.35, 4.02, 5.401], [10.223, 0.734, 11.198], [0.034, 3.964, 6.385], [1.318, 1.579, 9.347], [4.776, 3.4, 14.877], [3.249, 5.728, 5.631], [6.077, 6.374, 8.239], [7.47, 6.648, 5.411], [9.762, 6.254, 9.622], [10.276, 1.531, 9.772], [3.808, 7.034, 6.395], [5.261, 2.819, 10.952], [8.398, 2.294, 12.256], [5.039, 7.69, 5.566], [0.995, 0.45, 14.226], [1.844, 4.94, 12.358], [7.871, 0.381, 10.465], [5.491, 1.173, 10.507], [6.415, 7.652, 10.747], [6.71, 7.757, 7.672], [0.316, 5.029, 7.577], [6.465, 0.152, 9.722], [3.279, 0.886, 12.252], [4.504, 6.445, 7.769], [2.979, 3.756, 7.472], [1.848, 0.347, 15.637], [2.894, 0.094, 10.88], [8.467, 4.862, 11.484], [4.164, 3.02, 8.296], [9.112, 6.308, 11.086], [10.211, 1.328, 14.707], [4.05, 3.232, 5.148], [1.91, 6.118, 9.469], [5.555, 2.891, 5.733], [8.71, 0.699, 11.766], [9.461, 0.794, 8.579], [3.743, 1.508, 8.705], [9.966, 0.881, 7.05], [6.115, 9.088, 10.051], [0.534, 10.145, 6.737], [2.902, 4.169, 5.881], [2.411, 9.718, 8.476], [6.137, 6.328, 9.811], [6.595, 4.036, 5.221], [8.837, 6.155, 15.674], [0.008, 2.388, 6.773], [8.435, 10.172, 12.918], [4.464, 5.777, 13.982], [5.509, 4.028, 12.196], [10.194, 6.502, 12.292], [0.559, 6.25, 8.588], [9.084, 4.483, 5.82], [5.363, 4.435, 13.736], [1.488, 8.949, 7.391], [4.425, 3.721, 9.764], [8.576, 0.774, 6.24], [6.12, 1.372, 5.558], [6.996, 5.216, 7.52], [7.029, 0.372, 6.494], [0.584, 5.437, 13.172], [2.605, 8.134, 6.505], [6.599, 0.377, 8.118], [6.583, 7.89, 6.048], [2.439, 9.349, 16.978], [3.157, 9.2, 19.78], [6.847, 5.711, 23.48], [1.928, 0.463, 21.674], [10.504, 5.203, 16.199], [3.039, 9.21, 21.956], [0.644, 9.423, 13.726], [9.705, 3.962, 21.476], [7.682, 7.656, 17.636], [9.15, 4.058, 18.907], [7.222, 3.965, 18.174], [3.858, 0.582, 19.214], [4.404, 2.213, 23.445], [9.299, 8.986, 17.665], [0.452, 0.46, 23.062], [4.458, 0.464, 21.48], [9.653, 2.213, 23.436], [3.042, 2.213, 21.965], [8.289, 5.711, 21.953], [9.652, 5.716, 23.432], [6.848, 9.206, 23.481], [6.927, 4.792, 14.293], [1.596, 2.211, 23.489], [5.703, 0.458, 23.066], [4.455, 3.96, 21.481], [8.195, 9.152, 19.774], [0.74, 8.583, 17.567], [7.174, 3.959, 21.674], [5.692, 3.778, 19.294], [5.702, 7.458, 23.059], [8.302, 5.652, 19.9], [5.703, 3.959, 23.066], [8.29, 2.21, 21.958], [5.625, 8.572, 19.145], [3.177, 2.408, 19.803], [1.925, 3.961, 21.675], [4.372, 10.304, 17.29], [3.762, 7.616, 17.43], [9.702, 7.46, 21.469], [7.175, 0.46, 21.671], [9.211, 9.293, 15.776], [1.014, 6.47, 14.477], [2.289, 4.017, 18.823], [0.45, 3.961, 23.064], [3.959, 7.35, 19.413], [3.039, 5.713, 21.959], [1.594, 5.714, 23.483], [9.706, 0.465, 21.474], [7.178, 7.832, 14.023], [4.453, 7.458, 21.475], [6.847, 2.207, 23.485], [7.189, 7.243, 19.482], [9.58, 3.422, 16.581], [4.256, 4.001, 17.951], [7.586, 0.57, 19.172], [5.73, 1.6, 19.16], [9.428, 0.441, 18.144], [2.788, 5.709, 19.773], [10.208, 5.569, 18.076], [0.45, 7.46, 23.056], [7.136, 10.178, 17.405], [1.922, 7.461, 21.664], [4.405, 9.209, 23.431], [8.289, 9.21, 21.951], [7.73, 9.82, 14.676], [5.836, 6.764, 16.069], [7.173, 7.46, 21.664], [1.596, 9.208, 23.481], [5.786, 8.68, 17.094], [9.654, 9.212, 23.426], [4.403, 5.714, 23.436], [8.331, 2.292, 19.841], [7.076, 1.291, 14.841], [1.978, 4.633, 16.822], [10.295, 4.342, 14.072], [5.573, 5.959, 19.437], [8.641, 2.906, 14.543], [2.864, 8.369, 15.142], [3.93, 2.312, 11.914], [1.675, 8.032, 13.869], [0.406, 1.576, 17.129], [4.935, 1.104, 15.144], [2.709, 7.69, 12.532], [3.985, 5.344, 16.159], [2.148, 0.604, 18.127], [4.237, 10.532, 13.29], [7.277, 6.416, 15.04], [5.232, 7.394, 11.789], [5.726, 9.508, 15.213], [4.707, 8.153, 13.685], [3.234, 5.946, 11.109], [0.544, 3.074, 18.794], [1.917, 1.188, 13.128]]}, "notes_on_the_results": {"known_limit": "Where our DFT code holds a lanthanide's 4f shell in the core, it uses pslibrary's PAW files with an added f projector. That projector was set by agreement with VASP, so a repeat in VASP isn't wholly independent. "}, "run_times": ["melt and quench of 2 cells with the learned potential PET-MAD, 64 runs (165 atoms): 2,456 to 5,057 s each on 4 vCPUs (AMD EPYC, Intel Xeon).", "r²SCAN relaxation in our DFT code, 128 runs (165 atoms): 150 to 1,393 s each on 16 vCPUs (AMD EPYC, Intel Xeon).", "HSE06 single point in our DFT code, 3 runs (165 atoms): 461 to 1,679 s each on 16 vCPUs (AMD EPYC, Intel Xeon)."]}